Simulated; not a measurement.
{"formula": "Sr4P2Te", "space_group": "Fd-3m", "property": "effective masses", "method": {"name": "r²SCAN+rVV10 without spin–orbit coupling or phonons, as the bare bands' conductivity masses, averaged over each edge's carriers at 300 K", "program": "The DFT code and BoltzTraP2 26.3.1", "known_error": "We have no test on bands as narrow as its holes', whose masses depend strongly on the functional, and whose real carriers often hop as small polarons, while in our tests the electrons' masses of 12 semiconductors were 8% off HSE06's."}, "notes": ["The distance to the next band is the least at one k-point, among the states within 0.1 eV of the edge.", "The remaining notes are on the crystal's structure and ground state.", "The gap in r²SCAN+rVV10 is typically 20 to 30% too narrow, by our tests."], "values": {"electron_mass_mₑ": 0.5, "electron_density_of_states_mass_mₑ": 0.47, "effective_density_of_conduction_states_at_300_K_per_cm3": 8e+18, "conduction_bottom_at": "Γ", "distance_to_the_next_conduction_band_eV": 0.76, "hole_mass_mₑ": 3.6, "hole_density_of_states_mass_mₑ": 9.5, "effective_density_of_valence_states_at_300_K_per_cm3": 7.3e+20, "valence_top_at": "L", "distance_to_the_next_valence_band_eV": 0.0}, "structure": {"origin_choice": 2, "cell": {"a": 13.007}, "sites": [["Sr", "32e", 0.2322, 0.2322, 0.2322], ["P", "16c", 0, 0, 0], ["Te", "8b", 0.375, 0.375, 0.375]], "relaxed_in": "r²SCAN+rVV10", "starting_structure": "a calculated one from the Alexandria database"}, "ground_state": {"method": "r²SCAN+rVV10", "program": "dft", "energy_above_hull_meV_per_atom": 77, "magnetic_order": "none"}, "notes_on_the_results": {"notes": ["The remaining notes are on the crystal's structure and ground state.", "The crystal's relaxation began in space group I4_1/amd with 14 atoms in the primitive cell, and ended within 0.03 Å of the higher symmetry of space group Fd-3m."]}, "run_times": {"this_property": ["r²SCAN+rVV10 single point with band energies, 5 runs (14 atoms, 16 k-points): from 7 s (bands at 18 k-points) to 43 s (bands at 320 k-points) on 16 vCPUs (AMD EPYC), summing to 1.9 min.", "r²SCAN+rVV10 single point with band energies (14 atoms, 16 k-points, bands at 1 k-point): 11 s on 4 vCPUs (AMD EPYC).", "BoltzTraP2, band interpolation and Boltzmann transport (14 atoms, 9 bands, 169 irreducible k-points): 5 s on 4 vCPUs (Intel Xeon).", "Together these used 31 vCPU-minutes."]}}